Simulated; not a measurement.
{"material": "amorphous Sn₀.₈Al₀.₂O₁.₉ on Si₃Ge", "family": "amorphous insulators on silicon, germanium and other cubic channels", "design": {"channel": "Si3Ge", "host": "Sn", "guest": "Al", "share": 0.2, "nitrogen": 0}, "what": "one cell of amorphous Sn₀.₈Al₀.₂O₁.₉", "formula": "Al8Sn32O76", "method": "Quenched from the melt with the learned potential PET-MAD, which also gave the vibrations, and relaxed with its cell in r²SCAN (our DFT code). The gap with vibrations is from one snapshot, so its difference from the gap at rest is noisy. A gap is at Γ. It passes over one filled level for every 20 anions, and up to as many empty ones that are spread over fewer than ten atoms. The optical permittivity is from r²SCAN in VASP.", "check_against_measurements": {"summary": "This method failed its check, against internal photoemission from one group on 12 channels and photoemission from seven groups on silicon. Between channels, a change in the insulator's conduction edge over the channel's valence edge was 0.68 eV off (root mean square), where 0.5 was allowed and predicting no change gives 0.70. A change of insulator was 0.69 eV off for electrons, against 0.64, and 0.87 for holes, against 0.92. Without silica, both were about twice as far off as predicting no change. Against internal photoemission, the conduction edges of insulators other than silica lay 0.5 eV too low on silicon, on average, and 0.5 eV too high on germanium. Barriers for holes were 0.7 eV too high on average, and Al₂O₃'s and HfO₂'s on silicon 0.9 to 2.3 eV too high. Nine of the alloy channels weren't compared, SiGe among them. The channel's gap, which the barrier for electrons subtracts, is unchecked, as are the density, the permittivity and the bonds.", "properties": {}}, "caveats": ["By our own rule, a cell is partly crystallised if its cations' strongest Bragg peak is over half a perfect crystal's. Glassy ones have 0.15 to 0.4 of it, and some lie between.", "The hybrid's gaps of these glasses can miss those of real films by about 2 eV either way. Silica's is 9.9 eV against a measured 8.9 (Afanas'ev and Stesmans, 2000)."], "quench_ps": 13.8, "partly_crystallised": false, "density_g_cm3": 5.669, "optical_permittivity_zz": 3.739, "gap_ev": {"r2scan": 1.818, "hse06": 2.854, "dielectric_dependent_pbe0": 3.758, "dielectric_dependent_pbe0_with_vibrations": 3.481}, "cations": {"Al": {"anions_around": 4.5, "median_bond_angstrom": 1.799}, "Sn": {"anions_around": 5.875, "median_bond_angstrom": 2.075}}, "largest_force_left_ev_angstrom": 0.067, "structure_from_learned_potential": {"lattice_angstrom": [[11.555, 0.0, 0.0], [0.0, 11.555, 0.0], [0.0, 0.0, 11.555]], "sites_fractional": [["O", 0.3236, 0.376, 0.3356], ["Sn", 0.5832, 0.656, 0.2156], ["O", 0.1977, 0.0266, 0.1256], ["Sn", 0.3207, 0.9829, 0.537], ["Sn", 0.4066, 0.1486, 0.7541], ["O", 0.0969, 0.3938, 0.7235], ["O", 0.7868, 0.0401, 0.8702], ["Sn", 0.2846, 0.883, 0.0238], ["Al", 0.2399, 0.3839, 0.675], ["O", 0.4229, 0.5847, 0.262], ["O", 0.1474, 0.2431, 0.1661], ["O", 0.6069, 0.8304, 0.8028], ["O", 0.769, 0.265, 0.974], ["O", 0.4361, 0.6549, 0.8092], ["Sn", 0.9442, 0.2695, 0.9769], ["O", 0.8182, 0.3078, 0.2543], ["O", 0.579, 0.6845, 0.6346], ["Sn", 0.6326, 0.3294, 0.8728], ["O", 0.337, 0.0809, 0.9307], ["O", 0.9477, 0.2465, 0.804], ["O", 0.9656, 0.8873, 0.6748], ["Sn", 0.2531, 0.6279, 0.8224], ["O", 0.5514, 0.3548, 0.2526], ["Sn", 0.1906, 0.3984, 0.2272], ["O", 0.9395, 0.1078, 0.044], ["O", 0.2099, 0.1891, 0.3823], ["Sn", 0.0411, 0.5779, 0.0294], ["Al", 0.7674, 0.5888, 0.8665], ["O", 0.2659, 0.2514, 0.7535], ["Sn", 0.4374, 0.8239, 0.7438], ["O", 0.0806, 0.7468, 0.4699], ["Al", 0.4647, 0.3522, 0.1194], ["Sn", 0.0611, 0.2765, 0.4661], ["O", 0.715, 0.2546, 0.7243], ["O", 0.9781, 0.4026, 0.0841], ["Sn", 0.7627, 0.0668, 0.0435], ["O", 0.2927, 0.9638, 0.3587], ["O", 0.1632, 0.5616, 0.1665], ["O", 0.016, 0.9572, 0.2285], ["O", 0.9669, 0.5765, 0.5771], ["Sn", 0.984, 0.5294, 0.744], ["O", 0.6606, 0.1847, 0.443], ["Sn", 0.916, 0.7258, 0.4298], ["O", 0.1489, 0.5161, 0.9123], ["Sn", 0.9783, 0.0232, 0.5639], ["O", 0.6473, 0.5036, 0.8203], ["Sn", 0.8221, 0.4923, 0.5364], ["Sn", 0.1427, 0.0634, 0.2903], ["O", 0.9048, 0.3265, 0.529], ["O", 0.3549, 0.1476, 0.5552], ["O", 0.6569, 0.7968, 0.1487], ["O", 0.8532, 0.7946, 0.2789], ["Sn", 0.4767, 0.4596, 0.3785], ["Sn", 0.2338, 0.1754, 0.0357], ["O", 0.6054, 0.595, 0.3786], ["O", 0.508, 0.3515, 0.7213], ["O", 0.7292, 0.5708, 0.1662], ["O", 0.848, 0.1211, 0.6272], ["O", 0.8421, 0.9084, 0.0709], ["Sn", 0.7122, 0.0634, 0.7235], ["O", 0.4316, 0.8445, 0.5584], ["O", 0.0088, 0.1135, 0.4059], ["O", 0.7792, 0.06, 0.2399], ["O", 0.5346, 0.1733, 0.8798], ["O", 0.4606, 0.3253, 0.4879], ["O", 0.3338, 0.4358, 0.108], ["O", 0.5439, 0.3897, 0.0013], ["O", 0.14, 0.9245, 0.9383], ["O", 0.4238, 0.864, 0.9201], ["Sn", 0.51, 0.7099, 0.4754], ["Sn", 0.0114, 0.9339, 0.049], ["Sn", 0.8687, 0.4637, 0.2285], ["O", 0.2141, 0.3496, 0.532], ["O", 0.6149, 0.9729, 0.004], ["O", 0.3196, 0.4998, 0.7204], ["O", 0.8257, 0.6671, 0.7524], ["O", 0.4295, 0.5605, 0.523], ["O", 0.7297, 0.6986, 0.9644], ["Al", 0.0991, 0.2402, 0.7664], ["Sn", 0.6, 0.2741, 0.5776], ["Sn", 0.5846, 0.8014, 0.9801], ["Sn", 0.6825, 0.2121, 0.2787], ["O", 0.417, 0.9593, 0.1345], ["O", 0.9871, 0.7528, 0.0278], ["O", 0.9081, 0.5341, 0.9079], ["O", 0.0901, 0.665, 0.7553], ["O", 0.2675, 0.7709, 0.7129], ["O", 0.6228, 0.1619, 0.1214], ["O", 0.392, 0.2148, 0.1076], ["O", 0.7023, 0.9314, 0.6157], ["O", 0.3646, 0.9846, 0.714], ["O", 0.2557, 0.7056, 0.9795], ["O", 0.8443, 0.431, 0.7072], ["Sn", 0.8243, 0.7307, 0.1157], ["Al", 0.3793, 0.8795, 0.2612], ["Al", 0.3205, 0.2664, 0.4553], ["Sn", 0.7319, 0.7776, 0.671], ["O", 0.4916, 0.7995, 0.3274], ["O", 0.8627, 0.5528, 0.3779], ["O", 0.6575, 0.4375, 0.5439], ["O", 0.0707, 0.1742, 0.6241], ["O", 0.7724, 0.6988, 0.5203], ["O", 0.1164, 0.2283, 0.9239], ["O", 0.0515, 0.3912, 0.3322], ["Sn", 0.3244, 0.6172, 0.1181], ["Al", 0.8662, 0.2737, 0.6762], ["O", 0.4887, 0.671, 0.0647], ["O", 0.1559, 0.951, 0.5671], ["Al", 0.8735, 0.9513, 0.2974], ["Sn", 0.1051, 0.793, 0.6355], ["Sn", 0.4884, 0.0862, 0.0332], ["Sn", 0.5026, 0.5295, 0.6997], ["O", 0.9432, 0.6053, 0.1696], ["O", 0.2886, 0.7869, 0.1783], ["O", 0.5552, 0.1194, 0.6561], ["O", 0.9002, 0.9178, 0.4453]]}, "structure_after_r2scan": {"lattice_angstrom": [[11.533, 0.389, -0.415], [0.389, 11.297, 0.007], [-0.415, 0.007, 11.787]], "sites_fractional": [["O", 0.3026, 0.3896, 0.3378], ["Sn", 0.5796, 0.6577, 0.2219], ["O", 0.1898, 0.0111, 0.1277], ["Sn", 0.3359, 0.9885, 0.5219], ["Sn", 0.42, 0.1615, 0.7288], ["O", 0.0885, 0.3981, 0.7272], ["O", 0.8077, 0.0338, 0.8902], ["Sn", 0.2878, 0.8816, 0.0094], ["Al", 0.229, 0.3862, 0.6812], ["O", 0.4206, 0.5859, 0.2565], ["O", 0.1697, 0.2224, 0.1931], ["O", 0.6104, 0.815, 0.792], ["O", 0.7712, 0.2636, 0.9849], ["O", 0.442, 0.6533, 0.7757], ["Sn", 0.9468, 0.2815, 0.9716], ["O", 0.8066, 0.3184, 0.2724], ["O", 0.6385, 0.6238, 0.6288], ["Sn", 0.6245, 0.3177, 0.8788], ["O", 0.3206, 0.052, 0.9449], ["O", 0.9492, 0.2441, 0.8025], ["O", 0.0152, 0.9212, 0.6662], ["Sn", 0.2527, 0.6352, 0.8026], ["O", 0.5369, 0.3511, 0.2461], ["Sn", 0.1721, 0.4016, 0.2161], ["O", 0.9527, 0.1169, 0.0539], ["O", 0.2051, 0.1861, 0.4082], ["Sn", 0.0269, 0.5684, 0.034], ["Al", 0.7655, 0.5614, 0.8826], ["O", 0.2636, 0.2458, 0.7503], ["Sn", 0.4374, 0.8282, 0.7393], ["O", 0.047, 0.7342, 0.4639], ["Al", 0.4566, 0.3442, 0.1072], ["Sn", 0.0561, 0.2861, 0.4719], ["O", 0.7198, 0.255, 0.7439], ["O", 0.0444, 0.3893, 0.0816], ["Sn", 0.7693, 0.0788, 0.0485], ["O", 0.3165, 0.9783, 0.3447], ["O", 0.1619, 0.5756, 0.1584], ["O", 0.027, 0.9555, 0.2433], ["O", 0.8762, 0.6548, 0.6041], ["Sn", 0.9827, 0.5537, 0.7491], ["O", 0.6442, 0.1647, 0.4219], ["Sn", 0.8752, 0.7539, 0.4489], ["O", 0.1001, 0.5686, 0.8853], ["Sn", 0.9699, 0.0441, 0.5507], ["O", 0.6433, 0.4875, 0.8233], ["Sn", 0.7891, 0.505, 0.5476], ["Sn", 0.1461, 0.0704, 0.2944], ["O", 0.9041, 0.3504, 0.5371], ["O", 0.3765, 0.1554, 0.551], ["O", 0.6536, 0.7972, 0.1498], ["O", 0.8507, 0.7971, 0.2843], ["Sn", 0.4661, 0.4619, 0.373], ["Sn", 0.2276, 0.1612, 0.0462], ["O", 0.6081, 0.5719, 0.3815], ["O", 0.5025, 0.3312, 0.7066], ["O", 0.7283, 0.5717, 0.1883], ["O", 0.8355, 0.1415, 0.6159], ["O", 0.8506, 0.9178, 0.1032], ["Sn", 0.7438, 0.0649, 0.7383], ["O", 0.4486, 0.838, 0.561], ["O", 0.0004, 0.1314, 0.4022], ["O", 0.7858, 0.0785, 0.2332], ["O", 0.5209, 0.1665, 0.8756], ["O", 0.4588, 0.3272, 0.4786], ["O", 0.3218, 0.4306, 0.102], ["O", 0.5263, 0.3862, 0.9917], ["O", 0.1235, 0.9, 0.9437], ["O", 0.4277, 0.8527, 0.9106], ["Sn", 0.5474, 0.7102, 0.4803], ["Sn", 0.0179, 0.932, 0.0643], ["Sn", 0.8658, 0.4717, 0.2694], ["O", 0.2077, 0.3639, 0.5363], ["O", 0.6241, 0.9668, 0.9912], ["O", 0.3218, 0.4884, 0.7327], ["O", 0.8451, 0.6628, 0.8081], ["O", 0.4401, 0.5724, 0.5223], ["O", 0.724, 0.6754, 0.9785], ["Al", 0.1007, 0.2387, 0.7687], ["Sn", 0.602, 0.2454, 0.5628], ["Sn", 0.5847, 0.7921, 0.9825], ["Sn", 0.6753, 0.2187, 0.2708], ["O", 0.4309, 0.9461, 0.1263], ["O", 0.9714, 0.7444, 0.0402], ["O", 0.8911, 0.4755, 0.9392], ["O", 0.1107, 0.6417, 0.6842], ["O", 0.2621, 0.7917, 0.7161], ["O", 0.6156, 0.1663, 0.1094], ["O", 0.3892, 0.2067, 0.0957], ["O", 0.7876, 0.9165, 0.6664], ["O", 0.3708, 0.9951, 0.7025], ["O", 0.2724, 0.6941, 0.9598], ["O", 0.8455, 0.4516, 0.7104], ["Sn", 0.8211, 0.7276, 0.128], ["Al", 0.3864, 0.8784, 0.2491], ["Al", 0.3135, 0.2814, 0.456], ["Sn", 0.7425, 0.7591, 0.688], ["O", 0.499, 0.7911, 0.3261], ["O", 0.8489, 0.5705, 0.408], ["O", 0.6557, 0.4068, 0.5514], ["O", 0.0685, 0.1797, 0.6235], ["O", 0.7048, 0.78, 0.4987], ["O", 0.1216, 0.2307, 0.9249], ["O", 0.0374, 0.397, 0.3293], ["Sn", 0.3234, 0.6122, 0.1095], ["Al", 0.8597, 0.2892, 0.6802], ["O", 0.4898, 0.664, 0.0671], ["O", 0.1766, 0.9416, 0.5117], ["Al", 0.8773, 0.9543, 0.2832], ["Sn", 0.121, 0.8025, 0.6008], ["Sn", 0.4872, 0.0735, 0.0242], ["Sn", 0.507, 0.5151, 0.6867], ["O", 0.9381, 0.5842, 0.1759], ["O", 0.2931, 0.7875, 0.1623], ["O", 0.5804, 0.0988, 0.6562], ["O", 0.8849, 0.9396, 0.4379]]}, "run_times": ["r²SCAN and HSE06 on the channel's crystal in our DFT code (8 atoms): 120 s on 16 vCPUs (Intel Xeon).", "melt, quench and vibrations of the glass with PET-MAD, 6 runs (116 atoms): 1,803 to 2,078 s each on 4 vCPUs (AMD EPYC).", "r²SCAN relaxation of the glass in our DFT code, 6 runs (116 atoms): 131 to 1,586 s each on 16 vCPUs (AMD EPYC, Intel Xeon).", "levels of the glass in our DFT code, once with HSE06 and twice with dielectric-dependent PBE0, 6 runs (116 atoms): 427 to 1,094 s each on 16 vCPUs (AMD EPYC, Intel Xeon).", "melt and quench of the insulator on the channel with PET-MAD, 10 runs (220 atoms): 966 to 1,546 s each on 16 vCPUs (AMD EPYC).", "r²SCAN relaxation of the stack in our DFT code, 10 runs (220 atoms): 226 to 563 s each on 16 vCPUs (AMD EPYC, Intel Xeon)."]}